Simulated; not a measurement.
{"formula": "Mn4GaC2P", "space_group": "P-6m2", "property": "magnetic ground state among collinear orders", "method": {"name": "r²SCAN", "program": "dft", "known_error": "On metals of V to Ni other than oxides and halides in our tests, it told rightly whether a magnet has a net moment or is an antiferromagnet in 82 of 96, made strong magnets' net moments 14% too large on average, and gave moments to 13 of 22 that have no magnetic order. Its competing phases and elements may have used any of our builds. Put on one zero, their energies agreed within 0.13 meV per atom in nine of ten, but about one magnetic run in fifty ended in another state."}, "notes": ["The moments are spins alone, and a site's is that within a sphere whose radius is about 0.4 of its atom's shortest bond.", "A label such as Mn1 counts that element's sites, in the structure's order.", "Plain r²SCAN's moments in the antiferromagnetic metals that we tested were about right where the measured ones are large, but 1 to 2 μB too high where those are about 2 μB or less. Plain r²SCAN also gives moments, small or large, to many metals that have no magnetic order."], "caution": "Some of these results are doubtful; see the notes after them.", "values": {"magnetic_order": "antiferromagnetic", "kind_of_order_is_decided_in_this_method": true, "net_moment_μB_per_formula_unit": 0.0, "site_moments_μB": {"Mn1": [2.28, -2.28], "Mn2": [2.02, -2.02], "C": [0.07, -0.07], "P": [0.06, -0.06]}, "list_of_orders": [{"order": "the ground state's order (spins opposed in all of the Mn1–Mn2 pairs at 2.70 Å, none of the Mn1–Mn1 pairs at 3.25 Å and all of the Mn2–Mn2 pairs at 4.05 Å)", "energy_meV_per_magnetic_atom": -37}, {"order": "spins opposed in all of the Mn1–Mn2 pairs at 2.70 Å, all of the Mn1–Mn1 pairs at 3.25 Å and all of the Mn2–Mn2 pairs at 4.05 Å", "energy_meV_per_magnetic_atom": -32}, {"order": "spins opposed in half of the Mn1–Mn2 pairs at 2.70 Å, none of the Mn1–Mn1 pairs at 3.25 Å and all of the Mn2–Mn2 pairs at 4.05 Å", "energy_meV_per_magnetic_atom": -27}, {"order": "parallel spins", "energy_meV_per_magnetic_atom": 0}]}, "structure": {"cell": {"a": 2.98, "c": 11.449}, "sites": [["Mn", "2g", 0, 0, 0.3598], ["Mn", "2h", "1/3", "2/3", 0.1791], ["Ga", "1a", 0, 0, 0], ["C", "2i", "2/3", "1/3", 0.2585], ["P", "1d", "1/3", "2/3", 0.5]], "relaxed_in": "r²SCAN", "starting_structure": "a calculated one from the Open Quantum Materials Database"}, "ground_state": {"method": "r²SCAN", "program": "dft", "energy_above_hull_meV_per_atom": 111}, "notes_on_the_results": {"notes": ["By their coarse meshes of k-points, the list's energies can be several meV off.", "Spins are opposed in all of the Mn1–Mn2 pairs at 2.69 Å and in none of the Mn1–Mn1 pairs at 2.98 Å.", "This is the lowest state found from 24 collinear starts. The list's distances and energies, per Mn, are from rougher runs with fewer k-points, on the structure relaxed from parallel spins. With the two compared states relaxed and with the full k-points, this state lies 52 meV per Mn below parallel spins. The list leaves out further states, from −10.5 up."]}}